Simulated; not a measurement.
{"formula": "K3NpO4(OH)2·2H2O", "space_group": "P2_1/c", "property": "refractive index and optical absorption", "method": {"name": "r²SCAN with spin–orbit coupling, by independent particles, with the shift that would give HSE06's gap without the coupling, and without excitons, local fields or phonons", "program": "dft", "known_error": "In our tests it missed 15 measured gaps of compounds of Tl, Pb or Bi by 0.4 eV on average, mostly too low, and eight refractive indices were 4% too high."}, "notes": ["Each transition is smeared by 0.1 eV, which limits how well an onset is placed.", "The remaining notes are on the crystal's structure and ground state.", "Where empty 5f levels set the gap, that in r²SCAN can be far narrower than a hybrid functional's, and we haven't tested it against measurement.", "With spin–orbit coupling a gap in r²SCAN is usually too narrow, so it needn't be nearer the real one than the gap without."], "caution": "Some of these results are doubtful; see the notes after them.", "values": {"refractive_index_at_long_wavelengths": 1.68, "electronic_permittivity": 2.83, "refractive_index_at_589_nm": 1.71, "refractive_index_at_589_nm_by_polarisation": {"at 43° from c": 1.62, "along b": 1.74, "at 14° from a": 1.78}, "birefringence_at_long_wavelengths": 0.145, "birefringence_at_589_nm": 0.161, "abbe_number": 32, "onset_of_direct_absorption_at_1_per_μm_eV": 3.85, "onset_above_band_gap_eV": 0.47, "onset_of_direct_absorption_at_10_per_μm_eV": 4.77, "direct_absorption_at_589_nm_per_μm": 0, "efficiency_of_an_ideal_solar_cell_0.5_μm_thick_by_direct_absorption_percent": 0.4}, "structure": {"cell": {"a": 7.8, "b": 8.35, "c": 7.712, "beta": 119.4}, "sites": [["K", "2a", 0, 0, 0], ["K", "4e", 0.4133, 0.1943, 0.4595], ["Np", "2c", 0, 0, 0.5], ["O", "4e", 0.1347, 0.1954, 0.5793], ["O", "4e", 0.1714, 0.5657, 0.903], ["O", "4e", 0.224, 0.6048, 0.3206], ["O", "4e", 0.4467, 0.5025, 0.6879], ["H", "4e", 0.1916, 0.7155, 0.3328], ["H", "4e", 0.3634, 0.5406, 0.5479], ["H", "4e", 0.4306, 0.5378, 0.3032]], "relaxed_in": "r²SCAN", "starting_structure": "a calculated one from the Materials Project"}, "ground_state": {"method": "r²SCAN", "program": "dft", "energy_above_hull_meV_per_atom": 0, "magnetic_order": "none"}, "notes_on_the_results": {"notes": ["Every transition is moved up by 1.90 eV, which without the coupling would make the least direct gap 3.71 eV, as in HSE06. The coupling narrows r²SCAN's least direct gap by 0.32 eV, to 1.49 eV, which the shift makes 3.39 eV. It narrows r²SCAN's band gap by 0.33 eV, and the same change turns the 3.71 eV in HSE06 into 3.39 eV.", "Direct absorption that is under 1 per μm, but can still matter in a thick piece, begins at the least direct gap of 3.39 eV.", "Some polarisation reaches 1 per μm at 3.83 eV, and at 3.93 eV all of them do, a spread of 0.10 eV. The first polarisation lies at 21° from a and the last at 46° from c, 86° apart.", "Up to 10 eV, the mean ε₂, smoothed, has 6 peaks, of which the lowest in energy and the most prominent are 0.47 at 4.0 eV, 1.4 at 5.2 eV, 3.0 at 7.9 eV and 2.8 at 9.2 eV.", "Without the coupling, by the same functional and shift, absorption would reach 1 per μm at 4.60 eV, which is 0.89 eV above its band gap of 3.71 eV; the spread between polarisations would be 0.13 eV; the index at 589 nm would be 1.71; the Abbe number would be 34.0; a film's efficiency would be 0.1%.", "With an empty 5f shell, the real absorption can begin far under HSE06's gap. UO₃'s begins about 1 eV under it (Wei et al., Chem. Sci. 16, 6744, 2025), and uranyl salts absorb from 2.5 eV (Skrodzki et al., Sci. Rep. 8, 11629, 2018), though our HSE06 gives UO₂F₂ a gap of 5.0 eV. The shift exceeds the unshifted direct gap with the coupling, so the strength of the absorption near the edge is uncertain. r²SCAN misplaces the f levels of Np, so the transitions from or to them are unreliable."]}, "run_times": {"this_property": ["r²SCAN single point (36 atoms, 3×3×3 k-mesh): 21 s on 4 vCPUs (AMD EPYC).", "HSE06 single point with band energies (36 atoms, 3×3×3 k-mesh, bands at 7 k-points): 4.8 min on 16 vCPUs (AMD EPYC).", "r²SCAN+SOC single point with band energies (36 atoms, 3×3×3 k-mesh, with a search for the band edges over many further k-points): 9.7 min on 16 vCPUs (AMD EPYC).", "r²SCAN+SOC single point with independent-particle optics (36 atoms, 64 k-points, 512-point k-mesh for the optics, 246 empty bands): 51 min on 32 vCPUs (AMD EPYC).", "r²SCAN single point with independent-particle optics, 2 runs (36 atoms, 123 empty bands): 3.2 min (64 k-points, 512-point k-mesh for the optics) and 3.7 min (48 k-points) on 16 vCPUs (AMD EPYC).", "Together these used 33 vCPU-hours."]}}